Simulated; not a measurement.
{"formula": "CuAl2Br8", "space_group": "C2/m", "property": "orbital make-up of the electronic states", "method": {"name": "r²SCAN+U+rVV10 (U = 3 eV on Cu), with Löwdin's projections of the states", "program": "our DFT code", "known_error": "In our tests on eleven compounds of Cr to Ni, VASP's U, which acts on other orbitals than our DFT code's, gave the d states 1 to 9 points more of the valence edge, in one made the lowest empty state another band's, and moved the d states' centre up by up to 0.4 eV and the anion's p down by up to 0.6 in the five where those were compared, while another choice of orbitals often changes a share by 10 to 60% of itself."}, "notes": ["Our DFT code projects the states on free atoms' orbitals, made orthogonal by Löwdin's method, and our own script averages over energy, so counts and shares are approximate.", "A shell's centre is the mean energy of the middle 80% of its filled states, over all its element's atoms, and its marks are the means around their 10% and 90% points. Its count includes its share of the bonds, so a formally empty shell has one too.", "Energies are from the valence-band top, and states are counted down to −12 eV, or −17 for Al 3p and Br 4p. A shell may have gaps between its marks, so its centre is a mean and needn't be a level. Weight in a distant band can pull a mark far out, and the centre too.", "The U lowers the filled states of the shell that it acts on and raises the empty ones, so these figures depend on its size.", "The shares of the highest filled and the lowest empty state are means over any states that are degenerate with them. Those within 0.3 eV can differ, since a flatter band nearby can outweigh that state.", "The rest of the states lies in shells that aren't named, such as most elements' outer s, or in no orbital, as between the atoms. Most metals' empty p shells aren't projected on, so their neighbours' counts and shares take in part of that weight.", "These states are calculated without spin–orbit coupling, which would split Br 4p.", "The remaining notes are on the crystal's structure and ground state.", "In our tests on five chlorides and bromides, the gap in r²SCAN with a U was up to 1.5 eV too narrow.", "r²SCAN+U+rVV10 can choose the wrong magnetic order, or give one to a crystal that really has none."], "caution": "The crystal's structure or ground state is in some doubt; see the notes after the results.", "values": {"filled_shells": {"Cu 3d": {"electrons_per_atom": 9.5, "centre_eV": -3.33, "lower_mark_eV": -4.8, "upper_mark_eV": -1.8}, "Al 3p": {"electrons_per_atom": 1.6, "centre_eV": null, "lower_mark_eV": null, "upper_mark_eV": -1.6}, "Br 4p": {"electrons_per_atom": 5.4, "centre_eV": -1.64, "lower_mark_eV": -3.9, "upper_mark_eV": -0.2}}, "shares_within_0.3_eV_of_the_valence_band_top_percent": {"Br 4p": 95, "Cu 3d": 3, "Al 3p": 1, "the rest": 1}, "shares_within_0.3_eV_of_the_conduction_band_bottom_percent": {"Br 4p": 54, "Cu 3d": 43, "Al 3p": 1, "the rest": 2}, "shares_of_the_highest_filled_state_percent": {"Br 4p": 99, "the rest": 1}, "shares_of_the_lowest_empty_state_percent": {"Br 4p": 54, "Cu 3d": 43, "Al 3p": 1, "the rest": 2}}, "structure": {"cell": {"a": 13.226, "b": 7.995, "c": 6.309, "beta": 92.74}, "sites": [["Cu", "2a", 0, 0, 0], ["Al", "4i", 0.183, 0, 0.3771], ["Br", "4i", 0.1807, 0, 0.7379], ["Br", "4i", 0.344, 0, 0.2726], ["Br", "8j", 0.0832, 0.2174, 0.2238]], "relaxed_in": "r²SCAN+U+rVV10 (U = 3 eV on Cu)", "starting_structure": "a calculated one from the Alexandria database"}, "ground_state": {"method": "r²SCAN+U+rVV10", "program": "our DFT code", "energy_above_hull_meV_per_atom": 12, "magnetic_order": "antiferromagnetic", "kind_of_order_is_decided_in_this_method": false}, "notes_on_the_results": {"notes": ["Part of Al 3p lies far down, among the s bands, which pull its lower mark down to −14.3 eV, and can pull its centre too, which comes out at −6.58 eV, so neither is given as a value.", "The remaining notes are on the crystal's structure and ground state.", "The crystal's relaxation moved far from the starting structure.", "Another structure of this formula, one built by analogy in space group P2_1/c, lies 5 meV per atom below the crystal.", "The magnetic order is undecided, since the lowest states are too close to rank with confidence.", "The electrons with a U may settle in several states, and this is the lowest that a search found in this cell."]}, "run_times": {"this_property": ["Our DFT code, r²SCAN+U+rVV10 single point with density of states (22 atoms, 48 k-points, 320-point k-mesh for the density of states, spin-polarised): 89 s on 16 vCPUs (Intel Xeon)."]}}